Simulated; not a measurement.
{"formula": "TbPd2Si2", "space_group": "I4/mmm", "property": "relaxed structure and formation energy", "method": {"name": "r²SCAN", "program": "our DFT code", "known_error": "On compounds of trivalent lanthanides with 4f in the core in our tests, it missed measured volumes by 1.5% and five formation enthalpies by 0.1 eV per atom on average. Its competing phases and elements may have used one too. Put on one zero, their energies agreed within 0.13 meV per atom in nine of ten, but about one magnetic run in fifty ended in another state."}, "notes": ["A learned potential took the relaxation's first steps, and DFT finished it. No distortion of lower symmetry was looked for, except any that an order of spins or orbitals brings, so the crystal may be unstable against one.", "The hull is built from a list of measured and predicted phases of these elements, in the same method. Most of those were relaxed by a learned potential and then loosely by DFT, which in a few left the potential's cell as it was.", "The states at the Fermi level are averaged over about 0.1 eV.", "Our list of phases has no other structure of this formula, so none was compared.", "Tb is calculated as trivalent, with its 4f electrons held in the core, so their moment and levels are left out. Its PAW file is pslibrary's, regenerated with an added f projector that was set by agreement with VASP."], "values": {"formation_energy_eV_per_atom": -0.985, "energy_above_hull_meV_per_atom": 0, "band_gap_eV": 0.0, "states_at_fermi_level_per_eV_per_atom": 0.42, "unenhanced_sommerfeld_coefficient_mJ_per_K2_per_mol_of_atoms": 0.98, "density_g_per_cm3": 8.37, "volume_Å3_per_atom": 16.99, "magnetic_order_without_4f_moments": "none", "dimensions_of_bonding": 3, "is_polar": false, "nearest_neighbours_Å": {"Si–Si": 2.32, "Pd–Si": 2.45, "Tb–Si": 3.15}, "neighbours": {"Tb": "8 Si at 3.15 Å and 8 Pd at 3.23 Å", "Pd": "4 Si at 2.45 Å, 4 Pd at 2.93 Å and 4 Tb at 3.23 Å", "Si": "1 Si at 2.32 Å, 4 Pd at 2.45 Å and 4 Tb at 3.15 Å"}, "lowest_mixture_of_other_formulas": [{"formula": "TbPd3Si2", "space_group": "C2/m", "share_of_atoms": 0.6, "formation_energy_eV_per_atom": -0.922, "structure_is_from": "Alexandria"}, {"formula": "TbPdSi2", "space_group": "Pnma", "share_of_atoms": 0.4, "formation_energy_eV_per_atom": -0.905, "structure_is_by_analogy": true}], "energy_above_that_mixture_meV_per_atom": -69}, "measured": ["Measured at an unlisted temperature: a = 4.063 Å and c = 9.900 Å (Szytuła et al., Solid State Communications 58, 683, 1986; COD 1539556). The relaxed volume is 3.9% larger. In the measured cell, the relaxed fractional coordinates put every atom within 0.01 Å of its measured place.", "Measured: volume 16.34 Å³/atom (diffraction)."], "structure": {"cell": {"a": 4.141, "c": 9.904}, "sites": [["Tb", "2a", 0, 0, 0], ["Pd", "4d", 0, 0.5, 0.25], ["Si", "4e", 0, 0, 0.3827]], "relaxed_in": "r²SCAN", "before_relaxation": {"source": "a measured one from the Crystallography Open Database", "space_group": "I4/mmm", "cell": {"a": 4.063, "c": 9.9}, "sites": [["Tb", "2a", 0, 0, 0], ["Pd", "4d", 0, 0.5, 0.25], ["Si", "4e", 0, 0, 0.383]]}}, "notes_on_the_results": {"notes": ["The formation energy is relative to hcp Tb (with weak ferromagnetic 5d moments in r²SCAN; another order or stacking of that metal may lie slightly lower), fcc Pd (ferromagnetic in r²SCAN, unlike the real metal; the moments lower it by about 10 meV per atom) and diamond Si.", "The relaxed crystal is itself among the listed phases, one from the Materials Project, and the Materials Project or the COD lists a sample in its space group.", "Formation energies here have false steps from one lanthanide to the next. The energy above the hull mostly cancels these steps. These calculations overstate the lanthanides' contraction. In our r²SCAN tests against measured cells, insulators' volumes were typically 2% too large with Pr or Nd and 1 to 2% too small with Dy to Tm, against 0.5% too large with Y, La or Lu.", "No lower state came from starting with parallel spins."]}, "run_times": {"relaxation_and_ground_state": ["The learned potential PET-OMat, first guess at the structure, which DFT may not use (5 atoms): 8 s on 4 vCPUs (Intel Xeon).", "Our DFT code, r²SCAN single point, 5 runs (5 atoms): from 5 s (400 k-points, light settings) to 7 s (400 k-points, spin-polarised, light settings) on 4 vCPUs (AMD EPYC), summing to 33 s.", "Our DFT code, r²SCAN relaxation (5 atoms, 512 k-points, 5 steps): 8 s on 4 vCPUs (AMD EPYC).", "Our DFT code, r²SCAN single point with band energies (5 atoms, 512 k-points, bands at 284 k-points): 11 s on 4 vCPUs (AMD EPYC).", "Together these used 4.0 vCPU-minutes."]}}